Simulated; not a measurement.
{"formula": "Pt5TlAs", "space_group": "P4/mmm", "property": "relaxed structure and formation energy", "method": {"name": "r²SCAN", "program": "our DFT code", "known_error": "On alloys and other crystals with few anions or none in our tests, it missed measured formation enthalpies by 0.05 eV per atom and volumes by 1.5% on average. Its competing phases and elements may have used one too. Put on one zero, their energies agreed within 0.13 meV per atom in nine of ten, but about one magnetic run in fifty ended in another state."}, "notes": ["A learned potential took the relaxation's first steps, and DFT finished it. No distortion of lower symmetry was looked for, except any that an order of spins or orbitals brings, so the crystal may be unstable against one.", "The values with spin–orbit coupling rest on a further run, with no atom moved. All the others leave it out. In our tests on six compounds, our DFT code and VASP differed by 0.01 eV per atom on average in the coupling's effect on the formation energy.", "The hull is built from a list of measured and predicted phases of these elements, in the same method. Most of those were relaxed by a learned potential and then loosely by DFT, which in a few left the potential's cell as it was.", "In our tests the cohesive energies of 22 transition metals missed by 0.4 eV per atom on average, and a compound carries its elements' errors in proportion.", "Without spin–orbit coupling, which lowers free atoms of Tl, Pb, Bi and Po, the cohesive energy is too high.", "The states at the Fermi level are averaged over about 0.1 eV.", "A label such as Pt1 counts that element's sites, in the structure's order.", "The formation energy is relative to fcc Pt, hcp Tl and black As (not its usual form).", "Our list of phases has no other structure of this formula, so none was compared."], "values": {"formation_energy_eV_per_atom": -0.176, "energy_above_hull_meV_per_atom": 35, "cohesive_energy_eV_per_atom": 4.94, "band_gap_eV": 0.0, "states_at_fermi_level_per_eV_per_atom": 0.17, "unenhanced_sommerfeld_coefficient_mJ_per_K2_per_mol_of_atoms": 0.39, "density_g_per_cm3": 17.77, "volume_Å3_per_atom": 16.75, "magnetic_order": "none", "formation_energy_with_spin_orbit_eV_per_atom": -0.129, "band_gap_with_spin_orbit_eV": 0.0, "states_at_fermi_level_with_spin_orbit_per_eV_per_atom": 0.16, "dimensions_of_bonding": 3, "is_polar": false, "nearest_neighbours_Å": {"Pt–As": 2.52, "Pt–Tl": 2.85}, "neighbours": {"Pt1": "4 Tl at 2.85 Å and 8 Pt at 2.91 Å [cuboctahedron]", "Pt2": "2 As at 2.52 Å (107° apart), 7 Pt (4 at 2.85, 2 at 2.91 and 1 at 3.01 Å) and 2 Tl at 2.91 Å", "Tl": "12 Pt (4 at 2.85 and 8 at 2.91 Å) [cuboctahedron]", "As": "8 Pt at 2.52 Å [AsPt₈ cube]"}, "lowest_mixture_of_other_formulas": [{"formula": "Pt3TlAs", "space_group": "P4mm", "share_of_atoms": 0.714, "formation_energy_eV_per_atom": -0.295, "structure_is_from": "our own calculations"}, {"formula": "Pt", "share_of_atoms": 0.286}], "energy_above_that_mixture_meV_per_atom": 35}, "structure": {"cell": {"a": 4.035, "c": 7.202}, "sites": [["Pt", "1a", 0, 0, 0], ["Pt", "4i", 0, 0.5, 0.2912], ["Tl", "1c", 0.5, 0.5, 0], ["As", "1b", 0, 0, 0.5]], "relaxed_in": "r²SCAN", "before_relaxation": {"source": "a calculated one from the Materials Project", "space_group": "P4/mmm", "cell": {"a": 4.073, "c": 7.261}, "sites": [["Pt", "1a", 0, 0, 0], ["Pt", "4i", 0, 0.5, 0.2902], ["Tl", "1c", 0.5, 0.5, 0], ["As", "1b", 0, 0, 0.5]]}}, "notes_on_the_results": {"notes": ["The relaxed crystal is itself among the listed phases, one from the Materials Project, and the Materials Project or the COD lists a sample in its space group.", "No lower state came from starting with parallel spins.", "Its electrons could fill whole bands, but these overlap the next by at least 1.09 eV."]}, "run_times": {"relaxation_and_ground_state": ["Our DFT code, r²SCAN single point, 5 runs (7 atoms): from 9 s (294 k-points, light settings) to 15 s (720 k-points) on 4 vCPUs (AMD EPYC), summing to 58 s.", "Our DFT code, r²SCAN relaxation (7 atoms, 405 k-points, 5 steps): 18 s on 4 vCPUs (AMD EPYC).", "Our DFT code, r²SCAN single point with band energies (7 atoms, 384 k-points, bands at 175 k-points): 18 s on 4 vCPUs (AMD EPYC).", "Our DFT code, r²SCAN single point with density of states (7 atoms, 144 k-points, 1,152-point k-mesh for the density of states): 15 s on 4 vCPUs (AMD EPYC).", "Our DFT code, r²SCAN+SOC single point with density of states (7 atoms, 144 k-points, 1,152-point k-mesh for the density of states): 13 s on 16 vCPUs (AMD EPYC).", "Together these used 11 vCPU-minutes."]}}